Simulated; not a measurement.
{"formula": "Ca2PtInO6", "space_group": "P2_1/c", "property": "orbital make-up of the electronic states", "method": {"name": "r²SCAN, with Löwdin's projections of the states", "program": "our DFT code", "known_error": "In our tests on 61 crystals, our DFT code and VASP agreed within 0.05 eV on a centre and 1 point on a share nine times in ten, but another choice of orbitals often changes a share by 10 to 60% of itself, and typically moves a centre by 0.1 eV, or by 0.3 for an early metal's d and 0.7 for a metal's p."}, "notes": ["Our DFT code projects the states on free atoms' orbitals, made orthogonal by Löwdin's method, and our own script averages over energy, so counts and shares are approximate.", "A shell's centre is the mean energy of the middle 80% of its filled states, over all its element's atoms, and its marks are the means around their 10% and 90% points. Its count includes its share of the bonds, so a formally empty shell has one too.", "What a shell has below the lowest energy that is counted, as in the 2s bands of N, O and F, is left out, so its count can be short.", "Energies are from the Fermi level, and states are counted down to −12 eV, or −17 for In 5s. A shell may have gaps between its marks, so its centre is a mean and needn't be a level. Weight in a distant band can pull a mark far out, and the centre too.", "Densities of states are of both spins, and are converged to about 5%, except beside narrow peaks and in dips. Those at the Fermi level are averaged over about 0.1 eV, so beside a steep edge they take in its tail.", "The rest of the states lies in shells that aren't named, such as most elements' outer s, or in no orbital, as between the atoms. Most metals' empty p shells aren't projected on, so their neighbours' counts and shares take in part of that weight.", "The empty d shell of Ca is projected on for the shares, and not for the counts.", "The d shell of Ca is wide enough to take in part of the neighbours' states, so its weight at the Fermi level can be too high.", "These states are calculated without spin–orbit coupling, which would split In 5p and Pt 5d.", "The remaining notes are on the crystal's structure and ground state.", "Without a U, r²SCAN can turn an insulating oxide or halide with moments into a metal.", "r²SCAN can give a metal moments that are too large, or that the real one lacks, and can choose the wrong order."], "caution": "The crystal's structure or ground state is in some doubt; see the notes after the results.", "values": {"filled_shells": {"Pt 5d": {"electrons_per_atom": 7.3, "centre_eV": -4.23, "lower_mark_eV": -6.3, "upper_mark_eV": -0.3}, "In 5s": {"electrons_per_atom": 0.5, "centre_eV": -5.79, "lower_mark_eV": -7.2, "upper_mark_eV": -2.0}, "In 5p": {"electrons_per_atom": 0.7, "centre_eV": -3.97, "lower_mark_eV": -6.2, "upper_mark_eV": -1.4}, "O 2p": {"electrons_per_atom": 5.0, "centre_eV": -2.62, "lower_mark_eV": -5.7, "upper_mark_eV": -0.8}}, "states_at_the_fermi_level_per_eV_per_atom": 0.43, "mean_states_per_eV_per_atom_in_ranges_from_the_fermi_level": {"−1.5 to 0 eV": 0.72, "−0.3 to 0 eV": 0.7, "0 to 0.3 eV": 0.26, "0 to 1.5 eV": 0.067}, "shares_at_the_fermi_level_percent": {"O 2p": 60, "Pt 5d": 35, "Ca 3d": 2, "the rest": 2}, "states_at_the_fermi_level_per_eV_per_atom_of_its_element": {"Ca 3d": 0.049, "Pt 5d": 1.48, "In 5s": 0.012, "In 5p": 0.021, "O 2p": 0.43}}, "structure": {"cell": {"a": 5.479, "b": 5.702, "c": 9.538, "beta": 124.68}, "sites": [["Ca", "4e", 0.233, 0.0617, 0.75], ["Pt", "2a", 0, 0, 0], ["In", "2d", 0.5, 0, 0.5], ["O", "4e", 0.1217, 0.2087, 0.4407], ["O", "4e", 0.2391, 0.6892, 0.444], ["O", "4e", 0.3495, 0.0417, 0.239]], "relaxed_in": "r²SCAN", "starting_structure": "a calculated one from the Alexandria database"}, "ground_state": {"method": "r²SCAN", "program": "our DFT code", "energy_above_hull_meV_per_atom": 52, "magnetic_order": "ferromagnetic", "kind_of_order_is_decided_in_this_method": false}, "notes_on_the_results": {"notes": ["Within 1.5 eV of the Fermi level the density of states, per eV and atom and averaged over about 0.1 eV, is highest (1.44) at −1.40 eV. It stays above half of that from −2.33 to −1.12 eV, which reaches beyond those 1.5 eV. Within 1.5 eV of the Fermi level it is lowest (0.000) at +1.35 eV.", "The remaining notes are on the crystal's structure and ground state.", "The magnetic order is undecided, since the lowest states are too close to rank with confidence.", "The moments vanish in a run with spin–orbit coupling, so the magnetic order that is given may exist only without it."]}, "run_times": {"this_property": ["Our DFT code, r²SCAN single point with density of states, 2 runs (20 atoms, 210 k-points, 1,296-point k-mesh for the density of states, spin-polarised): 2.1 to 2.2 min each on 16 vCPUs (AMD EPYC).", "Of these, the runs added for the analysis of the shells (methods run: r²SCAN) used 33 vCPU-minutes.", "Of these, the runs added for the analysis of the Fermi level (methods run: r²SCAN) used 36 vCPU-minutes.", "A calculation may also rest on runs that weren't added for it."]}}